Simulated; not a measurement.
{"formula": "SrCa3Ru4O12", "space_group": "Pm", "property": "plasma frequency and Fermi velocity", "method": {"name": "r²SCAN", "program": "The DFT code and BoltzTraP2 26.3.1", "known_error": "In our tests on 28 metals, its plasma frequencies missed the measured ones by 13% in the median and were mostly too high, most of all in the magnets Fe and FeSn, at 1.7 and 2.6 times the measured."}, "notes": ["BoltzTraP2 interpolated the bands from 1884 irreducible k-points. The sums over the Fermi surface are at 300 K, without spin–orbit coupling. The plasma frequency is Drude's, unscreened. All electrons are taken to have one mean free path λ, which isn't calculated. Correlations that make electrons heavier are left out.", "These are the figures of the magnetic order that is given, and can change much with that order.", "The remaining notes are on the crystal's structure and ground state.", "Without a U, r²SCAN can turn an insulating oxide or halide with moments into a metal.", "r²SCAN can give a metal moments that are too large, or that the real one lacks, and can choose the wrong order."], "caution": "The crystal's structure or ground state is in some doubt; see the notes after the results.", "values": {"plasma_frequency_eV": 2.41, "rms_fermi_velocity_1e5_m_per_s": 2.78, "resistivity_times_mean_free_path_1e-16_ohm_m2": 26.0, "lowest_plasma_frequency_eV": 2.3, "highest_plasma_frequency_eV": 2.49, "resistivity_times_mean_free_path_along_best_axis_1e-16_ohm_m2": 24.6, "resistivity_times_mean_free_path_along_worst_axis_1e-16_ohm_m2": 27.9, "spin_polarisation_of_current_percent": -100}, "structure": {"cell": {"a": 5.409, "b": 7.715, "c": 5.54, "beta": 89.96}, "sites": [["Sr", "1a", -0.0012, 0, -0.0011], ["Ca", "1a", 0.4767, 0, 0.508], ["Ca", "1b", 0.5036, 0.5, 0.4032], ["Ca", "1b", 0.9784, 0.5, 0.8992], ["Ru", "2c", 0.49, 0.2527, 0.956], ["Ru", "2c", 0.9916, 0.2522, 0.4551], ["O", "1a", 0.5565, 0, 0.9287], ["O", "1a", 0.9018, 0, 0.4492], ["O", "1b", 0.0808, 0.5, 0.4749], ["O", "1b", 0.4006, 0.5, 0.984], ["O", "2c", 0.1984, 0.2156, 0.7448], ["O", "2c", 0.2936, 0.2074, 0.2553], ["O", "2c", 0.6952, 0.299, 0.6622], ["O", "2c", 0.7894, 0.2973, 0.1602]], "relaxed_in": "r²SCAN", "starting_structure": "a calculated one from the Materials Project"}, "ground_state": {"method": "r²SCAN", "program": "dft", "energy_above_hull_meV_per_atom": 8, "magnetic_order": "ferromagnetic"}, "notes_on_the_results": {"notes": ["The plasma frequency is 2.49 eV at 6° from the normal to the ab plane, 2.44 along b and 2.30 at 6° from a, with a root mean square of 2.41.", "The resistivity times λ is 24.6 × 10⁻¹⁶ Ω m² at 9° from the normal to the ab plane, 25.7 along b and 27.9 at 9° from a, with a harmonic mean of 26.0.", "The mean plasma frequency is 0.00 eV for the majority spin and 2.41 eV for the minority spin, which add in squares. In these sums the two spins have 0.00 and 0.33 states per eV and atom. With one relaxation time, the current's spin polarisation is 100%, in favour of the minority spin.", "The remaining notes are on the crystal's structure and ground state.", "The ground state leaves out spin–orbit coupling, which is strong on Ru, and can change or remove the moments, and with them the order and any gap."]}, "run_times": {"this_property": ["r²SCAN single point with band energies, 11 runs (20 atoms, 480 k-points, spin-polarised): from 79 s (bands at 104 k-points) to 2.8 min (bands at 471 k-points) on 16 vCPUs (AMD EPYC), summing to 25 min.", "BoltzTraP2, band interpolation and Boltzmann transport, 4 runs (20 atoms, 13 bands): from 4 s (104 irreducible k-points) to 20 s (1,884 irreducible k-points) on 4 vCPUs (AMD EPYC), summing to 36 s.", "Together these used 6.6 vCPU-hours."]}}